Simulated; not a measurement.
{"molecule": "WOCl3", "what": "How trichlorooxotungsten ionises, takes up an electron and breaks into ions, in the gas", "formula": "Cl3OW", "about": "Each species is calculated as one molecule in vacuum, in its lowest form found. Molecules are chosen to fill series, and some have never been made.", "series": ["The ions of MOCl3, in the gas", "The ions of W(O)X3, in the gas", "The ions of WOClₙ, in the gas", "Ions by the loss of O from MOCl3, in the gas", "Ions by the loss of O from W(O)X3, in the gas", "Ions by the loss of O from WOClₙ, in the gas", "Ions by the loss of Cl from MOCl3, in the gas", "Ions by the loss of X from W(O)X3, in the gas", "Ions by the loss of Cl from WOClₙ, in the gas"], "method": {"program": "PySCF 2.15.1, with density fitting. Our own code converges most of its orbitals, by direct minimisation, moves the atoms, and does some of its sums in a faster order.", "structures": "Relaxed in ωB97X-D3(BJ) and def2-TZVP (def2-SVP on C and H past 12 atoms), with core potentials beyond Kr, and with diffuse s and p functions for an anion. Differences of its forces gave the harmonic vibrations. Hirshfeld's charges and spins rest on spherical, spin-restricted Hartree–Fock atoms in their ground configurations, with fractional fillings.", "search": "A neutral's shapes, conformers and spins were searched with the learned potential OrbMol-v2, and then with DFT. Each ion was relaxed in its likely spins, first in def2-SVP, from the neutral's structure, from forms that the potential proposed and, with up to 8 atoms, from stretched and bent ones. It's the lowest form that any start reached, even if its bonds changed. Other isomers weren't searched for, and may lie lower.", "energies": "Differences of single points on those structures, with all electrons and scalar relativity (X2C), in x2c-TZVPPall with diffuse s, p and d functions (on H, x2c-TZVPall with a diffuse s). Each electronic state is the lowest found in ωB97X-D3(BJ), and the other methods start from it. Open shells are unrestricted, and so is a singlet where that was found to lower it. The main method is ωB97M-V, whose VV10 term is added after convergence, and B2GP-PLYP is a double hybrid. Each species has the spin that is lowest in ωB97M-V, unless all three other functionals put another lower. PBE0, and r²SCAN more so, tend to spread a hole or an extra electron too widely, which makes such ions too stable. An anion counts only if it holds its electron, in ωB97M-V and at its own structure, since the energy of one that doesn't depends on the basis.", "CCSD(T)": "On BHandHLYP's determinant of the same state, in x2c-QZVPPall with diffuse s to f functions (on H, x2c-TZVPPall with diffuse s and p). The empty orbitals are cut to the natural ones with fillings over about 10⁻⁴, and MP2 adds the rest. The valence is correlated, with the outer core of groups 1 to 12 and the filled d shell of groups 13 and 14. It isn't extrapolated to a complete basis.", "shared_terms": "Every method's value includes the same spin–orbit shift, from two-component X2C with Boettger's screening, in a split-valence basis, with 30% exact and 70% non-collinear Slater exchange, whose spin part is scaled where a transition metal's spin would otherwise change. In tests that scaling itself lowered a state by up to 0.14 eV (2% of an ionisation energy), and which states had it isn't recorded. The shift can also miss much of a degenerate level's lowering, which matters most in small radicals of heavy metals. Adiabatic values and thresholds are for 0 K, with the same unscaled zero-point energies. Vertical ones have none. An affinity is positive where the anion lies below the neutral.", "neutrals_whose_search_was_refined_in_PBE0-D3(BJ)_in_dft": ["WOCl3", "WCl3", "WOCl2"]}, "checks_against_measurements": ["On 24 measured vertical ionisation energies of transition metals' compounds (d⁰ and d¹⁰ halides and oxides, metallocenes and two carbonyls), ωB97M-V is off by a mean of 0.22 eV (2.3%), which passes the limit of 5% that was set beforehand, as do its trends. It had no case like this one, so this counts as unchecked.", "On 23 measured adiabatic ionisation energies of transition metals' compounds (small oxides, carbonyls, Cp compounds and three monofluorides), ωB97M-V is off by a mean of 0.22 eV (2.9%), which passes the limit of 5% that was set beforehand, as do its trends. It had no case like this one, so this counts as unchecked.", "On 36 measured adiabatic electron affinities of transition metals' compounds (mostly oxides and carbonyls, with only two halides), ωB97M-V is off by a mean of 0.20 eV (9.8%), which passes the limit of 12% that was set beforehand, as do its trends. It had no case like this one, so this counts as unchecked.", "On 14 measured vertical detachment energies (two thirds of them of metal halides' closed-shell anions), ωB97M-V is off by a mean of 0.13 eV (2.7%), but that is too few to judge. It gave no value for 1 more. Its mean signed error is -2.0%, and its largest is 0.22 eV. Its differences between related molecules are 17% off, and 5 of the 5 that are clearly not zero have the right sign. The other methods' mean errors are PBE0-D3(BJ) 11.1% on 14, r²SCAN-D4 15.0% on 14, B2GP-PLYP-D3(BJ) 5.4% on 14, CCSD(T) 1.2% on 14.", "On 16 measured thresholds of dissociative ionisation (of halomethanes, three hydrides and three carbonyls), ωB97M-V is off by a mean of 0.25 eV (2.1%), which passes the limit of 3% that was set beforehand, as do its trends. It had no case like this one, so this counts as unchecked.", "Vertical affinities and the other thresholds have no check of their own."], "check_of_the_search": "120 of these molecules, of up to 25 atoms, were drawn at random and calculated again from other starts, with twice the search. Of 63 main-group ones, 59 kept their ionisation energies and adiabatic affinity within 0.05 eV (about 0.5% of an ionisation energy), and in 1 a value changed by over 0.2 eV or only one search found the ion. Of 57 with a transition metal, 54 kept their ionisation energies and adiabatic affinity within 0.05 eV (about 0.5% of an ionisation energy), and in none a value changed by over 0.2 eV or only one search found the ion.", "check_in_a_second_code": "Psi4 1.11 repeated ωB97M-V's single points for 56 small molecules drawn at random, from its own first guess and with no search for the electronic state. Of 99 adiabatic ionisation energies and affinities, 88 agree within 0.02 eV (about 0.2% of an ionisation energy, or 1% of an affinity), and 9 differ by over 0.1 eV. In 8 of those Psi4's total energies are the higher, as they would be if it stopped in a higher state. The median difference is 0.3 meV. ", "doubts": ["Some of these results are doubtful; see the notes after them."], "ionisation": {"vertical_ionisation_energy": {"eV": {"ωB97M-V": 8.61, "PBE0-D3(BJ)": 8.44, "r²SCAN-D4": 8.21, "B2GP-PLYP-D3(BJ)": 8.19, "CCSD(T)": 8.35}, "agreement": "They agree on its sign, and span 0.42 eV (5% of ωB97M-V's).", "of_which_eV": {"spin–orbit": 0.06}}, "adiabatic_ionisation_energy": {"eV": {"ωB97M-V": 8.17, "PBE0-D3(BJ)": 7.99, "r²SCAN-D4": 7.82, "B2GP-PLYP-D3(BJ)": 7.84, "CCSD(T)": 8.0}, "agreement": "They agree on its sign, and span 0.35 eV (4% of ωB97M-V's).", "of_which_eV": {"zero-point": 0.03, "spin–orbit": 0.04}}, "the_ion's_relaxation_from_the_neutral's_structure_in_ωB97M-V_eV": -0.46, "the_orbital_that_is_emptied_in_ωB97M-V": {"percent_on": {"W 5d": 61, "Cl 3p": 31}, "rms_radius_Å": 1.7, "without_that_electron_it_is_a": "singlet"}}, "attachment": {"vertical_electron_affinity": {"eV": {"ωB97M-V": 2.11, "PBE0-D3(BJ)": 1.99, "r²SCAN-D4": 1.82, "B2GP-PLYP-D3(BJ)": 1.83, "CCSD(T)": 1.94}, "agreement": "They agree on its sign, and span 0.29 eV (14% of ωB97M-V's).", "of_which_eV": {"spin–orbit": 0.01}}, "adiabatic_electron_affinity": {"eV": {"ωB97M-V": 2.52, "PBE0-D3(BJ)": 2.36, "r²SCAN-D4": 2.22, "B2GP-PLYP-D3(BJ)": 2.27, "CCSD(T)": 2.42}, "agreement": "They agree on its sign, and span 0.30 eV (12% of ωB97M-V's).", "of_which_eV": {"zero-point": 0.02, "spin–orbit": -0.02}}, "anion's_vertical_detachment_energy": {"eV": {"ωB97M-V": 3.01, "PBE0-D3(BJ)": 2.87, "r²SCAN-D4": 2.69, "B2GP-PLYP-D3(BJ)": 2.71, "CCSD(T)": 2.83}, "agreement": "They agree on its sign, and span 0.32 eV (11% of ωB97M-V's).", "of_which_eV": {"spin–orbit": -0.11}}, "the_ion's_relaxation_from_the_neutral's_structure_in_ωB97M-V_eV": -0.43, "the_extra_electron's_orbital_in_the_relaxed_anion_in_ωB97M-V": {"percent_on": {"W 5d": 64, "Cl 3p": 20, "O 2p": 6, "W 6s": 6, "beyond the free atoms' filled and partly filled shells": 4}, "rms_radius_Å": 1.7, "without_that_electron_it_is_a": "doublet"}}, "breaking": {"a_threshold_is": "The least energy that an electron has to bring, for two parts at rest in their lowest forms. An ion can appear later than that, since no barrier or rate of breaking is calculated, and attachment happens only at the molecule's resonances, which aren't calculated either. A negative threshold means that the step gives out energy. To break a bond into neutrals or an ion pair, an electron usually has to excite the molecule first, which can take several eV more than the energy given. Only the breaks that are listed were calculated, and another, such as one within a ligand or the loss of H2 or HX, may need less.", "breaks": [{"parts": [{"species": "WCl3", "name": "tungsten trichloride", "spins": {"WCl3": "quartet", "WCl3⁺": "triplet", "WCl3⁻": "quintet"}, "in_ωB97M-V_eV": {"adiabatic ionisation energy": 8.31, "adiabatic electron affinity": 1.84}}, {"species": "O", "name": "oxygen atom", "spins": {"O": "triplet", "O⁺": "quartet", "O⁻": "doublet"}, "in_ωB97M-V_eV": {"adiabatic ionisation energy": 13.79, "adiabatic electron affinity": 1.47}}], "thresholds": [{"bond dissociation energy at 0 K": "WOCl3 → WCl3 + O", "eV": {"ωB97M-V": 6.86, "PBE0-D3(BJ)": 6.83, "r²SCAN-D4": 7.24, "B2GP-PLYP-D3(BJ)": 7.27, "CCSD(T)": 7.06}, "agreement": "They agree on its sign, and span 0.44 eV (6% of ωB97M-V's).", "of_which_eV": {"zero-point": -0.09, "spin–orbit": 0.08}}, {"dissociative ionisation": "e⁻ + WOCl3 → WCl3⁺ + O + 2 e⁻", "eV": {"ωB97M-V": 15.17, "PBE0-D3(BJ)": 15.06, "r²SCAN-D4": 15.31, "B2GP-PLYP-D3(BJ)": 15.41, "CCSD(T)": 15.31}, "agreement": "They agree on its sign, and span 0.35 eV (2% of ωB97M-V's).", "of_which_eV": {"zero-point": -0.09, "spin–orbit": -0.02}, "dissociation_energy_of_WOCl3⁺_into_these_in_ωB97M-V_eV": 7.01}, {"dissociative ionisation": "e⁻ + WOCl3 → WCl3 + O⁺ + 2 e⁻", "eV": {"ωB97M-V": 20.65, "PBE0-D3(BJ)": 20.66, "r²SCAN-D4": 20.93, "B2GP-PLYP-D3(BJ)": 20.92, "CCSD(T)": 20.56}, "agreement": "They agree on its sign, and span 0.37 eV (2% of ωB97M-V's).", "of_which_eV": {"zero-point": -0.09, "spin–orbit": 0.08}, "dissociation_energy_of_WOCl3⁺_into_these_in_ωB97M-V_eV": 12.48}, {"dissociative attachment": "e⁻ + WOCl3 → WCl3⁻ + O", "eV": {"ωB97M-V": 5.02, "PBE0-D3(BJ)": 5.05, "r²SCAN-D4": 5.51, "B2GP-PLYP-D3(BJ)": 5.53, "CCSD(T)": 5.21}, "agreement": "They agree on its sign, and span 0.51 eV (10% of ωB97M-V's).", "of_which_eV": {"zero-point": -0.11, "spin–orbit": 0.08}, "dissociation_energy_of_WOCl3⁻_into_these_in_ωB97M-V_eV": 7.54}, {"dissociative attachment": "e⁻ + WOCl3 → WCl3 + O⁻", "eV": {"ωB97M-V": 5.39, "PBE0-D3(BJ)": 5.47, "r²SCAN-D4": 5.75, "B2GP-PLYP-D3(BJ)": 5.9, "CCSD(T)": 5.67}, "agreement": "They agree on its sign, and span 0.51 eV (9% of ωB97M-V's).", "of_which_eV": {"zero-point": -0.09, "spin–orbit": 0.08}, "dissociation_energy_of_WOCl3⁻_into_these_in_ωB97M-V_eV": 7.92}, {"ion pair": "e⁻ + WOCl3 → WCl3⁺ + O⁻ + e⁻", "eV": {"ωB97M-V": 13.7, "PBE0-D3(BJ)": 13.69, "r²SCAN-D4": 13.82, "B2GP-PLYP-D3(BJ)": 14.03, "CCSD(T)": 13.92}, "agreement": "They agree on its sign, and span 0.34 eV (2% of ωB97M-V's).", "of_which_eV": {"zero-point": -0.09, "spin–orbit": -0.03}}]}, {"parts": [{"species": "WOCl2", "name": "dichlorooxotungsten", "spins": {"WOCl2": "triplet", "WOCl2⁺": "doublet", "WOCl2⁻": "doublet"}, "in_ωB97M-V_eV": {"adiabatic ionisation energy": 8.79, "adiabatic electron affinity": 2.02}}, {"species": "Cl", "name": "chlorine atom", "spins": {"Cl": "doublet", "Cl⁺": "triplet", "Cl⁻": "singlet"}, "in_ωB97M-V_eV": {"adiabatic ionisation energy": 12.99, "adiabatic electron affinity": 3.59}}], "thresholds": [{"bond dissociation energy at 0 K": "WOCl3 → WOCl2 + Cl", "eV": {"ωB97M-V": 3.74, "PBE0-D3(BJ)": 3.78, "r²SCAN-D4": 3.92, "B2GP-PLYP-D3(BJ)": 3.88, "CCSD(T)": 3.72}, "agreement": "They agree on its sign, and span 0.20 eV (5% of ωB97M-V's).", "of_which_eV": {"zero-point": -0.04, "spin–orbit": -0.02}}, {"dissociative ionisation": "e⁻ + WOCl3 → WOCl2⁺ + Cl + 2 e⁻", "eV": {"ωB97M-V": 12.53, "PBE0-D3(BJ)": 12.49, "r²SCAN-D4": 12.46, "B2GP-PLYP-D3(BJ)": 12.43, "CCSD(T)": 12.41}, "agreement": "They agree on its sign, and span 0.12 eV (1% of ωB97M-V's).", "of_which_eV": {"zero-point": -0.03, "spin–orbit": -0.01}, "dissociation_energy_of_WOCl3⁺_into_these_in_ωB97M-V_eV": 4.37}, {"dissociative ionisation": "e⁻ + WOCl3 → WOCl2 + Cl⁺ + 2 e⁻", "eV": {"ωB97M-V": 16.73, "PBE0-D3(BJ)": 16.76, "r²SCAN-D4": 16.95, "B2GP-PLYP-D3(BJ)": 16.76, "CCSD(T)": 16.62}, "agreement": "They agree on its sign, and span 0.33 eV (2% of ωB97M-V's).", "of_which_eV": {"zero-point": -0.04, "spin–orbit": 0.0}, "dissociation_energy_of_WOCl3⁺_into_these_in_ωB97M-V_eV": 8.56}, {"dissociative attachment": "e⁻ + WOCl3 → WOCl2⁻ + Cl", "eV": {"ωB97M-V": 1.72, "PBE0-D3(BJ)": 1.94, "r²SCAN-D4": 2.1, "B2GP-PLYP-D3(BJ)": 1.89, "CCSD(T)": 1.67}, "agreement": "They agree on its sign, and span 0.43 eV (25% of ωB97M-V's).", "of_which_eV": {"zero-point": -0.05, "spin–orbit": -0.01}, "dissociation_energy_of_WOCl3⁻_into_these_in_ωB97M-V_eV": 4.25}, {"dissociative attachment": "e⁻ + WOCl3 → WOCl2 + Cl⁻", "eV": {"ωB97M-V": 0.16, "PBE0-D3(BJ)": 0.26, "r²SCAN-D4": 0.35, "B2GP-PLYP-D3(BJ)": 0.37, "CCSD(T)": 0.19}, "agreement": "They agree on its sign, and span 0.21 eV (131% of ωB97M-V's).", "of_which_eV": {"zero-point": -0.04, "spin–orbit": 0.02}, "dissociation_energy_of_WOCl3⁻_into_these_in_ωB97M-V_eV": 2.68}, {"ion pair": "e⁻ + WOCl3 → WOCl2⁺ + Cl⁻ + e⁻", "eV": {"ωB97M-V": 8.95, "PBE0-D3(BJ)": 8.97, "r²SCAN-D4": 8.89, "B2GP-PLYP-D3(BJ)": 8.92, "CCSD(T)": 8.88}, "agreement": "They agree on its sign, and span 0.09 eV (1% of ωB97M-V's).", "of_which_eV": {"zero-point": -0.03, "spin–orbit": 0.03}}]}], "notes": ["In ωB97M-V the lowest dissociative ionisation here is e⁻ + WOCl3 → WOCl2⁺ + Cl + 2 e⁻, at 12.53 eV. It's the lowest in the other methods too.", "In ωB97M-V the lowest dissociative attachment here is e⁻ + WOCl3 → WOCl2 + Cl⁻, at 0.16 eV. It's the lowest in the other methods too."]}, "structures": [{"species": "WOCl3", "spin": "doublet", "⟨S²⟩_in_ωB97M-V": 0.75, "in_ωB97X-D3(BJ)": {"parts": [{"part": "W", "count": 1, "Hirshfeld_charge_e": 0.63, "Hirshfeld_spin": 0.75}, {"part": "O", "count": 1, "distances_Å": {"W–O": 1.672}, "Hirshfeld_charge_e": -0.28, "Hirshfeld_spin": -0.01}, {"part": "Cl", "count": 1, "distances_Å": {"W–Cl": 2.254}, "Hirshfeld_charge_e": -0.1, "Hirshfeld_spin": 0.04}, {"part": "Cl", "count": 2, "distances_Å": {"W–Cl": 2.259}, "Hirshfeld_charge_e": -0.13, "Hirshfeld_spin": 0.11}], "angles_degrees": {"Cl–W–Cl": [97, 112], "Cl–W–O": [108, 118]}, "zero_point_energy_eV": 0.186, "harmonic_wavenumbers_cm⁻¹": "66 94 129 133 229 417 418 432 1088", "atoms_Å": "W 0.000 0.000 0.000; O 0.650 -1.307 -0.815; Cl 1.037 1.990 -0.212; Cl -0.260 -0.596 2.164; Cl -2.193 0.123 -0.529"}}, {"species": "WOCl3⁺", "spin": "singlet", "spins_relaxed": ["singlet", "triplet"], "starts_relaxed": {"by the learned potential": 26, "by DFT": 10}, "in_ωB97X-D3(BJ)": {"parts": [{"part": "W", "count": 1, "Hirshfeld_charge_e": 0.84}, {"part": "O", "count": 1, "distances_Å": {"W–O": 1.654}, "Hirshfeld_charge_e": -0.16}, {"part": "Cl", "count": 3, "distances_Å": {"W–Cl": 2.179}, "Hirshfeld_charge_e": 0.11}], "angles_degrees": {"Cl–W–Cl": [111, 112], "Cl–W–O": [107]}, "zero_point_energy_eV": 0.219, "harmonic_wavenumbers_cm⁻¹": "128 128 142 258 259 480 498 498 1139", "atoms_Å": "W 0.000 0.000 0.000; O 0.758 -1.183 -0.872; Cl 1.108 1.850 -0.311; Cl 0.036 -0.612 2.091; Cl -2.041 0.157 -0.747"}}, {"species": "WOCl3⁻", "spin": "triplet", "⟨S²⟩_in_ωB97M-V": 2.01, "spins_relaxed": ["singlet", "triplet"], "electronic_energies_of_other_low_spins_over_this_one_eV": {"singlet": {"ωB97M-V": 0.28, "PBE0-D3(BJ)": 0.27, "r²SCAN-D4": 0.19, "B2GP-PLYP-D3(BJ)": 0.27, "note": "This is a mixture of spins (⟨S²⟩ is 1.00 in ωB97M-V), so the pure singlet's gap may differ much. It's probably about twice as large."}}, "starts_relaxed": {"by the learned potential": 44, "by DFT": 19}, "in_ωB97X-D3(BJ)": {"parts": [{"part": "W", "count": 1, "Hirshfeld_charge_e": 0.38, "Hirshfeld_spin": 1.63}, {"part": "O", "count": 1, "distances_Å": {"W–O": 1.7}, "Hirshfeld_charge_e": -0.4, "Hirshfeld_spin": 0.01}, {"part": "Cl", "count": 1, "distances_Å": {"W–Cl": 2.383}, "Hirshfeld_charge_e": -0.35, "Hirshfeld_spin": 0.13}, {"part": "Cl", "count": 2, "distances_Å": {"W–Cl": 2.351}, "Hirshfeld_charge_e": -0.32, "Hirshfeld_spin": 0.12}], "angles_degrees": {"Cl–W–Cl": [95, 124], "Cl–W–O": [111, 121]}, "zero_point_energy_eV": 0.166, "harmonic_wavenumbers_cm⁻¹": "46 101 116 174 214 320 343 357 1009", "atoms_Å": "W 0.000 0.000 0.000; O 0.408 -1.495 -0.700; Cl 1.149 1.997 -0.608; Cl 0.670 0.070 2.253; Cl -2.095 0.730 -0.779"}}], "notes_on_the_results": {"doubts": ["CCSD(T) is unsure, since its triples move it by 0.78 eV for e⁻ + WOCl3 → WCl3⁻ + O (and over 0.6 eV for 2 more thresholds).", "The singlet of WCl3⁺ lies too close to its triplet to be sure of its spin.", "The singlet of WOCl2 lies too close to its triplet to be sure of its spin."]}, "run_times": ["ωB97X-D3(BJ) relaxations of a neutral species, with its vibrations, and its single points in four functionals and with spin–orbit coupling, and its ions at that structure, its Hartree–Fock orbitals and its dipole in small fields, in PySCF (5 atoms): 1,084 s on 8 vCPUs (AMD EPYC).", "CCSD(T) in a quadruple-zeta basis, in PySCF, 18 runs (4 to 5 atoms): 276 to 2,561 s each on 16 vCPUs (AMD EPYC, Intel Xeon).", "search over the ions' shapes, conformers and spins, with the learned potential OrbMol-v2, 3 runs (4 to 5 atoms): 25 to 39 s each on 4 vCPUs (AMD EPYC).", "ωB97X-D3(BJ) relaxations of a cation, with its vibrations, and its single points in four functionals and with spin–orbit coupling, in PySCF (5 atoms): 540 s on 8 vCPUs (AMD EPYC).", "ωB97X-D3(BJ) relaxations of an anion, with its vibrations, and its single points in four functionals and with spin–orbit coupling, in PySCF (5 atoms): 1,114 s on 8 vCPUs (AMD EPYC).", "ωB97X-D3(BJ) relaxations of a neutral species, with its vibrations, and its single points in four functionals and with spin–orbit coupling, and its ions at that structure, its Hartree–Fock orbitals and its dipole in small fields, in PySCF, 4 runs (1 to 4 atoms): 20 to 1,191 s each on 4 vCPUs (AMD EPYC).", "ωB97X-D3(BJ) relaxations of a cation, with its vibrations, and its single points in four functionals and with spin–orbit coupling, in PySCF, 4 runs (1 to 4 atoms): 7 to 1,649 s each on 4 vCPUs (AMD EPYC, Intel Xeon).", "ωB97X-D3(BJ) relaxations of an anion, with its vibrations, and its single points in four functionals and with spin–orbit coupling, in PySCF, 4 runs (1 to 4 atoms): 10 to 2,433 s each on 4 vCPUs (AMD EPYC, Intel Xeon).", "CCSD(T) in a quadruple-zeta basis, in PySCF, 6 runs (1 atoms): 5 to 10 s each on 4 vCPUs (AMD EPYC)."]}